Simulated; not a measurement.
{"formula": "BaSr2InO", "space_group": "P4/mmm", "property": "orbital make-up of the electronic states", "method": {"name": "r²SCAN+rVV10, with Löwdin's projections of the states", "program": "our DFT code", "known_error": "In our tests on 61 crystals, our DFT code and VASP agreed within 0.05 eV on a centre and 1 point on a share nine times in ten, but another choice of orbitals often changes a share by 10 to 60% of itself, and typically moves a centre by 0.1 eV, or by 0.3 for an early metal's d and 0.7 for a metal's p."}, "notes": ["Our DFT code projects the states on free atoms' orbitals, made orthogonal by Löwdin's method, and our own script averages over energy, so counts and shares are approximate.", "A shell's centre is the mean energy of the middle 80% of its filled states, over all its element's atoms, and its marks are the means around their 10% and 90% points. Its count includes its share of the bonds, so a formally empty shell has one too.", "What a shell has below the lowest energy that is counted, as in the 2s bands of N, O and F, is left out, so its count can be short.", "Energies are from the Fermi level, and states are counted down to −12 eV, or −17 for Ba 5p and In 5s. A shell may have gaps between its marks, so its centre is a mean and needn't be a level. Weight in a distant band can pull a mark far out, and the centre too.", "Densities of states are of both spins, and are converged to about 5%, except beside narrow peaks and in dips. Those at the Fermi level are averaged over about 0.1 eV, so beside a steep edge they take in its tail.", "The rest of the states lies in shells that aren't named, such as most elements' outer s, or in no orbital, as between the atoms. Most metals' empty p shells aren't projected on, so their neighbours' counts and shares take in part of that weight.", "The empty d shells of Ba and Sr are projected on for the shares, and not for the counts.", "The d shells of Ba and Sr are wide enough to take in part of the neighbours' states, so their weight at the Fermi level can be too high.", "These states are calculated without spin–orbit coupling, which would split Ba 5p and In 5p."], "caution": "The crystal's structure or ground state is in some doubt; see the notes after the results.", "values": {"filled_shells": {"Ba 5p": {"electrons_per_atom": 5.9, "centre_eV": -13.68, "lower_mark_eV": -13.9, "upper_mark_eV": -13.4}, "In 5s": {"electrons_per_atom": 1.6, "centre_eV": -4.88, "lower_mark_eV": -5.3, "upper_mark_eV": -4.0}, "In 5p": {"electrons_per_atom": 3.4, "centre_eV": -0.74, "lower_mark_eV": -1.5, "upper_mark_eV": -0.2}, "O 2p": {"electrons_per_atom": 5.4, "centre_eV": -3.9, "lower_mark_eV": -4.4, "upper_mark_eV": -3.3}}, "states_at_the_fermi_level_per_eV_per_atom": 0.54, "mean_states_per_eV_per_atom_in_ranges_from_the_fermi_level": {"−1.5 to 0 eV": 0.6, "−0.3 to 0 eV": 0.6, "0 to 0.3 eV": 0.46, "0 to 1.5 eV": 0.31}, "shares_at_the_fermi_level_percent": {"In 5p": 48, "Ba 5d": 23, "Sr 4d": 22, "In 5s": 1, "the rest": 6}, "states_at_the_fermi_level_per_eV_per_atom_of_its_element": {"Ba 5d": 0.61, "Sr 4d": 0.3, "In 5s": 0.014, "In 5p": 1.29, "O 2p": 0.007}}, "structure": {"cell": {"a": 5.172, "c": 5.506}, "sites": [["Ba", "1a", 0, 0, 0], ["Sr", "2e", 0, 0.5, 0.5], ["In", "1c", 0.5, 0.5, 0], ["O", "1b", 0, 0, 0.5]], "relaxed_in": "r²SCAN+rVV10", "starting_structure": "a calculated one from the Alexandria database"}, "ground_state": {"method": "r²SCAN+rVV10", "program": "our DFT code", "energy_above_hull_meV_per_atom": 29, "magnetic_order": "antiferromagnetic"}, "repeats": [{"of": "the analysis of the shells", "report": ["Our own script projected VASP's r²SCAN+rVV10 states of our DFT code's structure on free atoms' orbitals, made orthogonal by Löwdin's method, so counts and shares are approximate.", "Filled states per atom, of the shells that this analysis covers, with their centre, and in brackets their mean energies around the 10% and the 90% mark: Ba 5p, 5.9 electrons at −13.68 eV (−13.94 to −13.44); In 5s, 1.6 electrons at −4.88 eV (−5.32 to −4.02); In 5p, 3.4 electrons at −0.73 eV (−1.50 to −0.17); O 2p, 5.4 electrons at −3.90 eV (−4.45 to −3.29).", "Energies are from the Fermi level, and states are counted down to −12 eV, or −17 for Ba 5p and In 5s. A shell may have gaps between its marks, and a little weight in a distant band can pull either one far out."]}, {"of": "the analysis of the Fermi level", "report": ["Our own script projected VASP's r²SCAN+rVV10 states of our DFT code's structure on free atoms' orbitals, made orthogonal by Löwdin's method, so counts and shares are approximate.", "States at the Fermi level, per eV and per atom of each element: Ba 5d 0.603, Sr 4d 0.295, In 5s 0.015, In 5p 1.263 and O 2p 0.007. So the states there are 23% Ba 5d, 22% Sr 4d, 1% In 5s, 48% In 5p and 6% in other orbitals. The d shells of Ba and Sr are wide enough to take in part of their neighbours' states, so their shares can be too high.", "All the states, of both spins, per eV and atom: 0.530 at the Fermi level. Below it they average 0.607 over 0.3 eV and 0.602 over 1.5 eV, and above it 0.470 and 0.306.", "Within 1.5 eV of the Fermi level, and averaged over about 0.1 eV, that density is highest (0.85) at −0.40 eV, and stays above half of that from −1.43 to +0.23 eV. It is lowest (0.066) at +0.65 eV."]}], "notes_on_the_results": {"notes": ["Within 1.5 eV of the Fermi level the density of states, per eV and atom and averaged over about 0.1 eV, is highest (0.86) at −0.40 eV. It stays above half of that from −1.43 to +0.23 eV. Within 1.5 eV of the Fermi level it is lowest (0.064) at +0.65 eV.", "The remaining notes are on the crystal's structure and ground state.", "DFT often gives a metal weak moments that the real one lacks, so this one's may not be real.", "In its magnetic order, a distortion strains the crystal by up to 0.8%, which is averaged out in the structure that is given."]}, "run_times": {"this_property": ["Our DFT code, r²SCAN+rVV10 single point with density of states, 2 runs (20 atoms, 105 k-points, 585-point k-mesh for the density of states, spin-polarised): 3.6 to 4.1 min each on 16 vCPUs (AMD EPYC).", "Of these, the runs added for the analysis of the shells (methods run: r²SCAN+rVV10) used 66 vCPU-minutes.", "Of these, the runs added for the analysis of the Fermi level (methods run: r²SCAN+rVV10) used 57 vCPU-minutes.", "A calculation may also rest on runs that weren't added for it."]}}